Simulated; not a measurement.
{"formula": "VFeB4", "space_group": "P6/mmm", "property": "altermagnetism and spin splitting", "method": {"name": "r²SCAN", "program": "dft", "known_error": "Its classing of a given order agreed with a second analysis for all 137 antiferromagnets in our tests, so it is as sure as the calculated order and structure."}, "notes": ["These values belong to the calculated collinear order, which may well not be the real one, and another order would have others.", "The remaining notes are on the crystal's structure and ground state.", "r²SCAN puts the magnetic metals Cr, Fe and Co too low in energy beside many of their compounds, so one that has been made can seem unstable, most of all where that element is among its competing phases.", "r²SCAN can give a metal moments that are too large, or that the real one lacks, and can choose the wrong order."], "caution": "The crystal's structure or ground state is in some doubt; see the notes after the results.", "values": {"is_altermagnet": false, "largest_spin_moment_within_a_sphere_μB": 2.21}, "structure": {"cell": {"a": 2.987, "c": 5.953}, "sites": [["V", "1a", 0, 0, 0], ["Fe", "1b", 0, 0, 0.5], ["B", "4h", "1/3", "2/3", 0.2519]], "relaxed_in": "r²SCAN", "starting_structure": "a calculated one from the Open Quantum Materials Database"}, "ground_state": {"method": "r²SCAN", "program": "dft", "energy_above_hull_meV_per_atom": 96, "magnetic_order": "antiferromagnetic"}, "notes_on_the_results": {"notes": ["In the calculated order, spins are opposed in 2/3 of the Fe–Fe pairs at 2.99 Å. The real crystal's pattern can be another.", "It isn't an altermagnet, since a translation takes one spin's atoms to the other's, which makes the two spins' bands the same at every k-point. None of the orders that were searched is one.", "The remaining notes are on the crystal's structure and ground state.", "A non-collinear magnetic order, of which none was calculated, is likely to be lower.", "In its magnetic order, a distortion strains the crystal by up to 0.6% and shifts atoms by up to 0.07 Å, which is averaged out in the structure that is given."]}}